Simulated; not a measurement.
{"formula": "RbCu2HfCl8", "space_group": "P-1", "property": "band gap", "method": {"name": "HSE06, without phonons or spin–orbit coupling, but for the values that name the coupling", "program": "dft", "known_error": "In our tests on 44 magnetic insulators of 3d metals, HSE06 missed the measured gap, mostly an edge of absorption, by 0.7 eV on average, and was usually too wide."}, "notes": ["Whether the gap is direct is judged in the zone of the magnetic cell, which is twice as large as the crystal's primitive cell and folds its bands.", "That is with the moments along c, and is only an estimate, since a magnet's band edges may be other states in the two methods.", "The remaining notes are on the crystal's structure and ground state.", "r²SCAN binds monovalent Cu in halides too weakly against divalent Cu and the metal, by 0.3 to 0.5 eV for each Cu atom in our tests against measurement. So it makes the real CuCl, CuBr and CuI unstable, and halides with less Cu too stable.", "r²SCAN+rVV10 can choose the wrong magnetic order, or give one to a crystal that really has none."], "structure": {"cell": {"a": 6.085, "b": 6.572, "c": 8.267, "alpha": 75.48, "beta": 80.22, "gamma": 85.65}, "sites": [["Rb", "1a", 0, 0, 0], ["Cu", "2i", 0.4885, 0.5209, 0.8168], ["Hf", "1g", 0, 0.5, 0.5], ["Cl", "2i", 0.0922, 0.5248, 0.7765], ["Cl", "2i", 0.1691, 0.8312, 0.3636], ["Cl", "2i", 0.3584, 0.3053, 0.4439], ["Cl", "2i", 0.484, 0.2391, 0.0298]], "relaxed_in": "r²SCAN+rVV10", "starting_structure": "a calculated one from the Alexandria database"}, "values": {"band_gap_eV": 1.08, "gap_type": "direct", "least_direct_gap_eV": 1.08, "band_gap_with_spin_orbit_eV": 1.08, "sizes_of_the_largest_moments_within_atomic_spheres_μB": {"Cu": 0.35}}, "ground_state": {"method": "r²SCAN+rVV10", "program": "dft", "energy_above_hull_meV_per_atom": 40, "band_gap_eV": 0.48, "band_gap_with_spin_orbit_eV": 0.48, "magnetic_order": "antiferromagnetic"}, "notes_on_the_results": {"notes": ["Spin–orbit coupling doesn't change the gap in r²SCAN+rVV10 on this structure, and so is taken not to change HSE06's."]}, "run_times": {"this_property": ["HSE06 single point with band energies (24 atoms, 12 k-points, bands at 7 k-points, spin-polarised): 2.0 min on 32 vCPUs (Intel Xeon)."]}}